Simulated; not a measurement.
{"formula": "Ir2Al5", "space_group": "Cccm", "property": "orbital make-up of the electronic states", "method": {"name": "r²SCAN, with Löwdin's projections of the states", "program": "our DFT code", "known_error": "In our tests on 61 crystals, our DFT code and VASP agreed within 0.05 eV on a centre and 1 point on a share nine times in ten, but another choice of orbitals often changes a share by 10 to 60% of itself, and typically moves a centre by 0.1 eV, or by 0.3 for an early metal's d and 0.7 for a metal's p."}, "notes": ["Our DFT code projects the states on free atoms' orbitals, made orthogonal by Löwdin's method, and our own script averages over energy, so counts and shares are approximate.", "A shell's centre is the mean energy of the middle 80% of its filled states, over all its element's atoms, and its marks are the means around their 10% and 90% points. Its count includes its share of the bonds, so a formally empty shell has one too.", "Energies are from the Fermi level, and states are counted down to −12 eV, or −17 for Al 3p. A shell may have gaps between its marks, so its centre is a mean and needn't be a level. Weight in a distant band can pull a mark far out, and the centre too.", "Densities of states are of both spins, and are converged to about 5%, except beside narrow peaks and in dips. Those at the Fermi level are averaged over about 0.1 eV, so beside a steep edge they take in its tail.", "The rest of the states lies in shells that aren't named, such as most elements' outer s, or in no orbital, as between the atoms. Most metals' empty p shells aren't projected on, so their neighbours' counts and shares take in part of that weight.", "These states are calculated without spin–orbit coupling, which would split Ir 5d."], "caution": "The crystal's structure or ground state is in some doubt; see the notes after the results.", "structure": {"cell": {"a": 6.457, "b": 12.117, "c": 5.343}, "sites": [["Ir", "8l", 0.2405, 0.3742, 0], ["Al", "4a", 0, 0, 0.25], ["Al", "8h", 0, 0.2356, 0.25], ["Al", "8l", 0.1497, 0.5777, 0]], "relaxed_in": "r²SCAN", "starting_structure": "a calculated one from the Alexandria database"}, "values": {"filled_shells": {"Ir 5d": {"electrons_per_atom": 8.2, "centre_eV": -3.61, "lower_mark_eV": -5.9, "upper_mark_eV": -1.6}, "Al 3p": {"electrons_per_atom": 2.1, "centre_eV": -4.61, "lower_mark_eV": -8.8, "upper_mark_eV": -1.0}}, "states_at_the_fermi_level_per_eV_per_atom": 0.22, "mean_states_per_eV_per_atom_in_ranges_from_the_fermi_level": {"−1.5 to 0 eV": 0.34, "−0.3 to 0 eV": 0.25, "0 to 0.3 eV": 0.21, "0 to 1.5 eV": 0.22}, "shares_at_the_fermi_level_percent": {"Al 3p": 47, "Ir 5d": 35, "the rest": 18}, "states_at_the_fermi_level_per_eV_per_atom_of_its_element": {"Ir 5d": 0.27, "Al 3p": 0.15}}, "ground_state": {"method": "r²SCAN", "program": "our DFT code", "energy_above_hull_meV_per_atom": 58, "magnetic_order": "none"}, "notes_on_the_results": {"notes": ["Within 1.5 eV of the Fermi level the density of states, per eV and atom and averaged over about 0.1 eV, is highest (0.41) at −0.90 eV. Within 1.5 eV of the Fermi level it is lowest (0.19) at +0.40 eV.", "The remaining notes are on the crystal's structure and ground state.", "The crystal lies 58 meV per atom above another structure of this formula, one built by analogy with a form of Rh₂Al₅, in space group P6_3/mmc."]}, "run_times": {"this_property": ["Our DFT code, r²SCAN single point with density of states (14 atoms, 252 k-points, 12×12×12 k-mesh for the density of states): 40 s on 16 vCPUs (Intel Xeon)."]}}